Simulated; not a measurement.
{"reaction": "[Pd(OH)₄(H₂O)₂] + 2 e⁻ ⇌ [Pd(OH)₄]²⁻ + 2 H₂O", "what": "Reduction of Pd(IV) with only water's ligands, at a net charge of 0, to Pd(II), with no proton", "about": "An equilibrium in water at 25 °C and infinite dilution, of the sort that decides what wet etches, cleans and polishes dissolve and keep in solution. A complex here has one central atom, and is given in its lowest form found, with whatever number of bound waters that has. Ions and ligands are crossed to fill series, so many of these species would really precipitate, polymerise or react further, or form too slowly to be seen, and none of that is considered.", "series": ["Reduction of M(IV) with only water's ligands, at a net charge of 0, to M(II), with no proton", "Reduction of Pd(IV) with only water's ligands, at a net charge of q, to Pd(II), with no proton"], "method": {"solvent": "There are two models of the water, both inside a continuum. The fuller one gives each solute 12 explicit outer waters, beyond any that are bound to its centre. The other has no outer waters. The continuum has no hydrogen bonds, and hydrates small or highly charged ions too weakly, so without outer waters a reaction that neutralises charge is often too favourable by many powers of ten.", "structures": "The learned potential OrbMol-v2, with a cheap continuum and corrections from DFT, searched the number of bound waters, the donors, the protons' places, the shape and the conformation. The lowest forms were then relaxed in B3LYP-D4 by PySCF, in C-PCM water with SMD's radii, with def2-SVP on H to F, def2-TZVP on heavier atoms (less the main groups' f functions), and diffuse functions on N, chalcogens and halogens. They were ranked by their free energy in ωB97M-V, the main method, less 8 kJ/mol for each bound water, which is our estimate of its gain from outer waters. The lowest was given outer waters, as were any close second and any likely form with one or two more bound waters, which may last only among outer ones. The lowest of those was then taken, by that method and the potential's vibrations, or by DFT's own where those were in doubt. It's used in every method. The model with no outer waters uses the form from which that cluster was begun, which needn't be its own lowest. Except under its clusters, a species is described below as it is with no outer waters.", "outer_waters": "The learned potential searched about 250 arrangements of the outer waters on that form, and B3LYP-D4 relaxed the whole of the likeliest cluster in which the solute keeps its protons and ligands. Its vibrations are from one-sided differences of DFT's forces, less the potential's estimate of their anharmonic error. A solute X has the chemical potential of X(H₂O)₁₂, less that of (H₂O)₁₂ at a twelfth of the liquid's concentration. One minimum so stands for the liquid's many arrangements. Bound waters may come off as it relaxes, which leaves more than 12 outer ones, and those further ones are subtracted at water's own chemical potential. The solute's conformation isn't searched again among the waters, so it may keep an inner hydrogen bond that they would really open. A free ligand, or an ion with only water's ligands, usually has the mean of two or three independent searches. Any CCSD(T) value with outer waters is ωB97M-V's, plus what CCSD(T) changes in the reaction without them, in which each proton is for this counted as H₃O⁺ less H₂O. There is none if a species has another form among the waters.", "free_energies": "All methods share the terms for nuclear motion: a rigid rotor with B3LYP-D4's unscaled harmonic vibrations, from differences of its forces, with Grimme's free-rotor entropy for modes under about 100 cm⁻¹. Small imaginary wavenumbers, which waters' nearly free turns often give, count as real. The terms include the spin's multiplicity and the symmetry number, which for a complex and its clusters is that of its donors on the nearest ideal polyhedron, halved if it's chiral and its ligand isn't. A linear complex has the whole molecule's, if that is larger. Other forms, conformers and orbital degeneracy aren't counted. Solutes are at 1 mol/L, and water is the pure liquid.", "stand_ins": "So it searched again, with a closed-shell element standing in for the centre, for the forms and outer waters of [Pd(OH)₄]²⁻. DFT relaxed both results with the real element, and the second was taken if it was clearly lower or a new form.", "energies": "Final energies are single points by PySCF, in the def2-TZVPD basis with density fitting, in SMD's continuum of water at 25 °C, with SMD18's radii for Br and I and at least 2 Å for each metal. Elements past Kr have def2's scalar-relativistic core potentials, and there is no other relativity, no spin–orbit coupling and no counterpoise correction. The second continuum is C-PCM, with 1.2 times the van der Waals radii (1.32 Å for H, and at least 2.4 Å for metals) and no surface tensions. The values in a vacuum are on the same structures. There most ions with two or more negative charges don't bind their last electrons, which only the basis holds in. CCSD(T) is a composite estimate of its basis limit in a vacuum, with ωB97M-V's solvation energy added: Hartree–Fock in quadruple zeta, MP2's correlation extrapolated from triple and quadruple zeta (both by PySCF), and Psi4's DLPNO-CCSD(T) less its local MP2 in triple zeta, with its normal cut-offs, but for a tight one on pairs and looser ones on triples. The bases are jun-cc-pV(n+d)Z for H, B to F and Al to Cl, cc-pwCVnZ for the d block, and aug-cc-pwCVnZ less its highest diffuse shell for the heavier p block, with core potentials from Cu on. The d block's outer cores and the heavier p block's d shells are correlated, and other cores are frozen. On 14 small reactions of ours, the local approximation was 0.014 eV (0.6% of their mean size) from canonical CCSD(T) on average, and at most 0.04 eV (3%), and bound every complex a little too weakly.", "water": "With outer waters, a water molecule's chemical potential is the step from (H₂O)₁₂ to (H₂O)₁₃, by the means of about 16 searches of each. Without them, it's that of one molecule in the continuum, at 55.34 mol/L.", "protons": "With outer waters, the proton's chemical potential is calculated, as the step from (H₂O)₁₂ to H⁺(H₂O)₁₂. Without them it isn't calculated: its hydration free energy is −1112.5 kJ/mol, which Tissandier and colleagues derived from measurements (as given by Kelly, Cramer and Truhlar, J. Phys. Chem. B 111, 408).", "electrons": "The electron is at the standard hydrogen electrode, with H₂ gas at 1 bar calculated in the same method.", "properties": "Charges, spins and Wiberg's bond orders are of ωB97M-V's orbitals in SMD, in intrinsic atomic orbitals that are built on the free atoms' Hartree–Fock orbitals. The frontier levels are that calculation's too, where the lowest empty one is often a diffuse state, and the dipole is about the centre of mass.", "tests": "Of 464 species that were searched again with twice the starts, 13 came out over 14 kJ/mol lower with outer waters, which is 2.5 powers of ten in a constant, and 13 as much higher. The largest fall was 25 kJ/mol. Of 925 searches of outer waters on ions that had several, 1 ended over 25 kJ/mol above their middle one, or the lower of two. Such a stray is left out, but wouldn't be noticed in a complex with a ligand, which nearly always has only one. In 189 reactions with no outer waters, ωB97M-V/def2-QZVPPD was 2.9 kJ/mol from the main method on average (4.2% of their free energies' mean size). In 189 reactions with no outer waters, ωB97M-V by Psi4 was 0.9 kJ/mol from the main method on average (1.3% of their free energies' mean size).", "runs": "The runs below include those on rival forms, whose warnings needn't apply to the forms that are used."}, "results": [{"model": "with 12 outer waters", "equation": "[Pd(OH)₄(H₂O)₂] + 2 e⁻ ⇌ [Pd(OH)₄]²⁻ + 2 H₂O", "known_error": "Against 76 potentials that were measured, or follow from measured constants, ωB97M-V's values with 12 outer waters were 0.20 V off on average (34% of their mean size), with a mean error of +0.12. The other methods' average misses were: PBE0-D3(BJ) 0.19, r²SCAN-D4 0.31, CCSD(T) 0.08 (on 12). Between like-charged cases that differ only in the ion or the ligand, the 104 changes were off by 35% of their measured mean size, and 96% of the 83 of 0.2 V or more had the right sign. Within one oxidation state, the 46 changes were off by 14% of their measured mean size, and 100% of the 35 of 0.2 V or more had the right sign. The check of ωB97M-V, whose marks were 0.3 V, 50% and 85%, was passed. For the 2 with this case's charges, the mean error was −0.18. For the 47 with only water's ligands, the mean error was +0.14, with a standard deviation of 0.27. Too few have this ion to give an error for those.", "scatter": "Independent searches of one solute's outer waters scatter by about 6 kJ/mol, which here is a standard deviation of about 0.02 in the value.", "standard potential against the hydrogen electrode, in V": {"ωB97M-V": 1.01, "PBE0-D3(BJ)": 1.01, "r²SCAN-D4": 0.61, "CCSD(T)": 0.88}, "agreement": "The 4 methods agree in sign, and span 0.40, or 40% of ωB97M-V's value. They share the structures and the model of the water, whose errors aren't in that spread."}, {"model": "with no outer waters", "equation": "[Pd(OH)₄(H₂O)₂] + 2 e⁻ ⇌ [Pd(OH)₄]²⁻ + 2 H₂O", "known_error": "Against 76 potentials that were measured, or follow from measured constants, ωB97M-V's values with no outer waters were 0.47 V off on average (83% of their mean size), with a mean error of +0.43. The other methods' average misses were: PBE0-D3(BJ) 0.36, r²SCAN-D4 0.27, LC-ωPBE-D3(BJ) 0.44, CCSD(T) 0.29 (on 12). Between like-charged cases that differ only in the ion or the ligand, the 104 changes were off by 29% of their measured mean size, and 99% of the 83 of 0.2 V or more had the right sign. Within one oxidation state, the 46 changes were off by 18% of their measured mean size, and 100% of the 35 of 0.2 V or more had the right sign. The check of ωB97M-V, whose marks were 0.3 V, 50% and 85%, was missed. For the 2 with this case's charges, the mean error was −0.12. For the 47 with only water's ligands, the mean error was +0.43, with a standard deviation of 0.37. Too few have this ion to give an error for those.", "standard potential against the hydrogen electrode, in V": {"ωB97M-V": 1.02, "PBE0-D3(BJ)": 0.76, "r²SCAN-D4": 0.42, "LC-ωPBE-D3(BJ)": 0.92, "CCSD(T)": 0.79}, "agreement": "The 5 methods agree in sign, and span 0.60, or 59% of ωB97M-V's value. They share the structures and the model of the water, whose errors aren't in that spread.", "in_another_continuum": {"ωB97M-V in C-PCM": 0.83}}], "free_energy's_parts_kJ_per_mol, with H₂ as the reductant": {"ωB97M-V energy in a vacuum": 3002.1, "ωB97M-V SMD solvation": -865.5, "the protons' cited hydration": -2225.1, "B3LYP-D4 nuclear motion, with spin and symmetry": -108.3, "total with no outer waters": -196.8, "ωB97M-V change to the model with outer waters": 1.9, "total with 12 outer waters": -194.9}, "species": [{"species": "[Pd(OH)₄(H₂O)₂]", "spin": "singlet", "spins_tried": ["singlet"], "coordination_number": 6, "shape": "octahedral", "opposite_each_other": ["H₂O and OH", "H₂O and OH", "OH and OH"], "bonds_to_the_centre": [{"donor": "OH", "B3LYP-D4_lengths_Å": [1.934, 1.935, 1.991, 1.994], "ωB97M-V_bond_orders": [0.61, 0.61, 0.45, 0.45]}, {"donor": "H₂O", "B3LYP-D4_lengths_Å": [2.117, 2.121], "ωB97M-V_bond_orders": [0.22, 0.21]}], "ωB97M-V_charges_e": {"Pd": 1.65, "OH, on average": -0.5, "H₂O, on average": 0.17}, "most_positive_proton": {"on": "O", "ωB97M-V_charge_e": 0.445, "B3LYP-D4_bond_length_Å": 0.974}, "ωB97M-V_levels_eV": {"highest filled": -10.161, "lowest empty": -0.983}, "ωB97M-V_dipole_D": 6.0, "ωB97M-V_SMD_solvation_energy_kJ_per_mol": -144.0, "CCSD_T1_diagnostic": 0.0202, "B3LYP-D4_zero_point_energy_kJ_per_mol": 273.0, "symmetry_number": 2, "searched": {"relaxations by the learned potential": 264, "constitutions ranked by DFT": 7, "forms that DFT began to relax": 5}, "B3LYP-D4_harmonic_wavenumbers_cm⁻¹": "68 84 141 164 168 174 192 203 208 220 238 244 249 262 317 371 378 514 524 588 590 639 642 742 757 893 939 1002 1018 1573 1583 3704 3709 3720 3731 3763 3770 3780 3782", "B3LYP-D4_atoms_Å": "Pd 0.000 0.000 0.000; O 0.552 1.208 1.407; O 1.887 -0.456 -0.442; O -1.930 0.390 0.316; O -0.058 -1.456 1.271; O 0.051 1.646 -1.337; O -0.592 -1.247 -1.605; H 0.574 0.653 2.206; H 2.433 0.078 0.158; H -1.980 0.816 1.187; H 0.839 -1.833 1.221; H 0.470 1.402 -2.182; H -0.862 1.907 -1.560; H 0.052 -1.966 -1.741; H -1.438 -1.690 -1.407", "its_clusters_with_outer_waters": [{"hydrogen_bonds_given_to_the_outer_waters": 7, "hydrogen_bonds_taken_from_them": 7, "ωB97M-V_charge_on_them_e": -0.04, "B3LYP-D4_bonds_to_the_centre_Å": {"OH": [1.957, 1.967, 2.004, 2.008], "H₂O": [2.072, 2.074]}, "ωB97M-V_chemical_potential_less_that_with_no_outer_waters_kJ_per_mol": -27.4}, {"hydrogen_bonds_given_to_the_outer_waters": 6, "hydrogen_bonds_taken_from_them": 6, "ωB97M-V_charge_on_them_e": 0.0, "B3LYP-D4_bonds_to_the_centre_Å": {"OH": [1.948, 1.951, 2.002, 2.006], "H₂O": [2.082, 2.086]}, "ωB97M-V_chemical_potential_less_that_with_no_outer_waters_kJ_per_mol": -28.6}, {"hydrogen_bonds_given_to_the_outer_waters": 8, "hydrogen_bonds_taken_from_them": 7, "ωB97M-V_charge_on_them_e": 0.0, "B3LYP-D4_bonds_to_the_centre_Å": {"OH": [1.946, 1.949, 1.982, 2.03], "H₂O": [2.086, 2.106]}, "ωB97M-V_chemical_potential_less_that_with_no_outer_waters_kJ_per_mol": -18.8}], "the_first_cluster's_B3LYP-D4_atoms_Å": "Pd 0.000 0.000 0.000; O 0.783 1.724 0.492; O 1.810 -0.812 -0.283; O -1.839 0.760 0.272; O -0.064 -0.598 1.873; O 0.020 0.660 -1.964; O -0.832 -1.782 -0.659; H 0.639 1.841 1.456; H 2.449 -0.073 -0.375; H -1.778 1.410 0.990; H 0.734 -1.147 2.030; H 0.240 -0.100 -2.607; H -0.909 0.939 -2.204; H -0.354 -2.595 -0.298; H -1.778 -1.829 -0.361; O 2.126 -2.385 1.812; H 2.993 -2.432 2.238; H 2.224 -1.789 1.017; O 0.072 1.692 3.282; H 0.007 0.771 2.920; H 0.820 1.672 3.897; O -2.078 -2.303 2.587; H -1.338 -1.701 2.312; H -1.712 -3.197 2.506; O 0.546 -3.900 0.079; H 1.100 -3.576 0.821; H 1.136 -3.801 -0.700; O -3.770 -1.223 -2.453; H -4.696 -1.311 -2.725; H -3.750 -1.450 -1.497; O 2.056 -2.811 -2.009; H 2.045 -2.030 -1.383; H 2.988 -2.981 -2.209; O -2.580 1.298 -2.216; H -3.049 0.460 -2.431; H -2.466 1.249 -1.229; O -3.968 3.516 -3.092; H -3.497 2.718 -2.753; H -4.775 3.568 -2.560; O -1.894 -2.486 -4.027; H -2.581 -2.087 -3.442; H -1.840 -3.415 -3.755; O 0.526 -1.230 -3.677; H 1.102 -1.874 -3.203; H -0.336 -1.698 -3.805; O -3.353 -1.439 0.292; H -2.960 -0.532 0.399; H -3.118 -1.890 1.135; O 3.318 1.617 -0.376; H 2.426 1.802 0.022; H 3.941 1.669 0.364"}, {"species": "[Pd(OH)₄]²⁻", "spin": "singlet", "spins_tried": ["singlet"], "coordination_number": 4, "shape": "square planar", "bonds_to_the_centre": [{"donor": "OH", "B3LYP-D4_lengths_Å": [2.041, 2.041, 2.041, 2.041], "ωB97M-V_bond_orders": [0.38, 0.38, 0.38, 0.38]}], "ωB97M-V_charges_e": {"Pd": 0.9, "OH, on average": -0.73}, "most_positive_proton": {"on": "O", "ωB97M-V_charge_e": 0.361, "B3LYP-D4_bond_length_Å": 0.968}, "ωB97M-V_levels_eV": {"highest filled": -8.207, "lowest empty": 0.993}, "ωB97M-V_dipole_D": 0.05, "ωB97M-V_SMD_solvation_energy_kJ_per_mol": -947.9, "CCSD_T1_diagnostic": 0.0217, "B3LYP-D4_zero_point_energy_kJ_per_mol": 130.3, "B3LYP-D4_symmetric_stretch_of_the_bonds_to_the_centre_cm⁻¹": 468, "symmetry_number": 8, "searched": {"relaxations by the learned potential": 528, "constitutions ranked by DFT": 6, "forms that DFT began to relax": 13}, "B3LYP-D4_harmonic_wavenumbers_cm⁻¹": "137 155 176 188 192 197 205 208 209 432 452 455 468 755 776 800 811 3791 3792 3792 3794", "B3LYP-D4_atoms_Å": "Pd 0.000 0.000 0.000; O -2.008 -0.253 0.266; O 2.007 0.255 -0.268; O 0.203 0.456 1.980; O -0.204 -0.451 -1.980; H -2.191 -0.036 1.192; H -1.144 -0.629 -2.126; H 1.144 0.631 2.128; H 2.184 0.071 -1.202", "its_clusters_with_outer_waters": [{"hydrogen_bonds_given_to_the_outer_waters": 3, "hydrogen_bonds_taken_from_them": 8, "ωB97M-V_charge_on_them_e": -0.8, "B3LYP-D4_bonds_to_the_centre_Å": {"OH": [2.031, 2.037, 2.04, 2.043]}, "ωB97M-V_chemical_potential_less_that_with_no_outer_waters_kJ_per_mol": -54.7}, {"hydrogen_bonds_given_to_the_outer_waters": 2, "hydrogen_bonds_taken_from_them": 8, "ωB97M-V_charge_on_them_e": -0.82, "B3LYP-D4_bonds_to_the_centre_Å": {"OH": [2.035, 2.04, 2.043, 2.045]}, "ωB97M-V_chemical_potential_less_that_with_no_outer_waters_kJ_per_mol": -56.0}, {"hydrogen_bonds_given_to_the_outer_waters": 4, "hydrogen_bonds_taken_from_them": 8, "ωB97M-V_charge_on_them_e": -0.78, "B3LYP-D4_bonds_to_the_centre_Å": {"OH": [2.04, 2.04, 2.042, 2.042]}, "ωB97M-V_chemical_potential_less_that_with_no_outer_waters_kJ_per_mol": -54.9}], "the_first_cluster's_B3LYP-D4_atoms_Å": "Pd 0.000 0.000 0.000; O -1.928 -0.112 -0.647; O 1.943 0.156 0.602; O -0.590 1.049 1.652; O 0.600 -1.000 -1.663; H -2.514 0.051 0.114; H -0.077 -1.668 -1.866; H -0.038 0.739 2.389; H 2.456 -0.519 0.134; O 0.226 0.868 -3.520; H 0.343 0.154 -2.822; H -0.637 1.280 -3.287; O 1.751 -0.818 -5.226; H 2.320 -0.975 -4.441; H 1.080 -0.201 -4.869; O 2.641 2.519 -0.239; H 3.507 2.740 0.136; H 2.428 1.583 0.096; O 2.734 1.919 -2.949; H 2.712 2.193 -2.002; H 1.801 1.684 -3.165; O -3.167 0.681 1.939; H -2.168 0.819 1.922; H -3.304 -0.106 2.486; O -2.065 -2.423 -1.903; H -2.093 -1.546 -1.411; H -2.383 -2.218 -2.794; O 2.004 0.297 3.250; H 2.034 0.209 2.253; H 2.026 1.265 3.422; O -2.199 1.768 -2.470; H -2.983 1.546 -2.994; H -2.146 1.054 -1.757; O 0.527 3.451 1.361; H 1.264 3.256 0.740; H 0.054 2.570 1.444; O 3.075 -0.906 -2.684; H 3.135 0.072 -2.747; H 2.182 -1.041 -2.262; O 1.926 3.073 3.677; H 2.793 3.491 3.573; H 1.430 3.299 2.845; O 4.198 -0.882 4.355; H 4.967 -0.490 3.916; H 3.416 -0.435 3.937"}], "run_times": ["a search by a learned potential (OrbMol-v2, with a cheap continuum), with single points by B3LYP-D4 in C-PCM water in PySCF, 3 runs (3 to 15 atoms): 18 to 117 s each on 8 vCPUs (AMD EPYC).", "relaxation of the likeliest forms by B3LYP-D4 in C-PCM water, in PySCF (15 atoms): 440 s on 8 vCPUs (AMD EPYC).", "a search by a learned potential (OrbMol-v2, with a cheap continuum), with single points and forces by B3LYP-D4 in C-PCM water in PySCF, 2 runs (9 to 15 atoms): 79 to 166 s each on 8 vCPUs (AMD EPYC).", "relaxation of the likeliest forms by B3LYP-D4 in C-PCM water, in PySCF, 4 runs (3 to 9 atoms): 17 to 192 s each on 4 vCPUs (AMD EPYC).", "vibrations by B3LYP-D4 in C-PCM water, in PySCF, 3 runs (2 to 9 atoms): 5 to 145 s each on 4 vCPUs (AMD EPYC).", "def2-TZVPD single points in PySCF, in four functionals in SMD water, and in ωB97M-V also in C-PCM and a vacuum, 9 runs (2 to 15 atoms): 5 to 338 s each on 4 vCPUs (AMD EPYC).", "vibrations by B3LYP-D4 in C-PCM water, in PySCF (15 atoms): 154 s on 16 vCPUs (AMD EPYC).", "a search of outer waters by a learned potential (OrbMol-v2, with a cheap continuum), 6 runs (45 to 51 atoms): 564 to 887 s each on 32 vCPUs (AMD EPYC, Intel Xeon).", "relaxation with outer waters by B3LYP-D4 in C-PCM water, in PySCF, 9 runs (45 to 51 atoms): 616 to 1,196 s each on 16 vCPUs (AMD EPYC, Intel Xeon).", "vibrations with outer waters by B3LYP-D4 in C-PCM water, in PySCF, 9 runs (45 to 51 atoms): 1,574 to 2,761 s each on 32 vCPUs (AMD EPYC, Intel Xeon).", "def2-TZVPD single points in PySCF, in three functionals in SMD water, 6 runs (45 to 51 atoms): 678 to 1,588 s each on 16 vCPUs (AMD EPYC, Intel Xeon).", "a search by a learned potential (OrbMol-v2, with a cheap continuum and a closed-shell stand-in for the centre), with single points by B3LYP-D4 in C-PCM water in PySCF (9 atoms): 41 s on 8 vCPUs (Intel Xeon).", "a search by a learned potential (OrbMol-v2, with a cheap continuum and a closed-shell stand-in for the centre), with single points and forces by B3LYP-D4 in C-PCM water in PySCF (9 atoms): 120 s on 8 vCPUs (AMD EPYC).", "a search of outer waters by a learned potential (OrbMol-v2, with a cheap continuum), with a closed-shell stand-in for the centre, 3 runs (45 atoms): 833 to 1,198 s each on 32 vCPUs (AMD EPYC).", "relaxation by B3LYP-D4 in C-PCM water, in PySCF (2 atoms): 17 s on 4 vCPUs (AMD EPYC)."]}